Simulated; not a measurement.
{"material": "amorphous SiO₂/largely crystalline HfO₂ with an oxide layer of Sn, at 3.6×10¹⁴ cations/cm²", "family": "thinner and thicker dipole layers between amorphous silica and largely crystalline hafnia", "design": {"dopant": "Sn", "codopant": null, "share": 50, "cations": 4}, "added_cations_1e14_per_cm2": {"Sn": 3.63}, "method": "Learned potentials made this structure. NEP89 quenched the two films, and PET-MAD relaxed them, and then, with every mass set to 25 u, melted the middle of the stack at 5000 K, held it at 3200 K for 4.5 ps, cooled it to 1400 K in 9 ps and then to 100 K, and relaxed it. r²SCAN at 500 eV (PAW, Γ point, dipole correction) then relaxed it for up to 12 steps, towards 0.12 eV/Å. Atoms tagged 0 stayed where the potentials put them, and those tagged 2 moved as one body. The undoped stacks' and crystalline oxides' values were calculated beforehand in the DFT code, with the same PAW files. A threshold shift is the vacuum step of a blank, which is the same stack with a layer of HfO₂, less this stack's. The blank's layer has as many cations as this one. What HSE06 adds to the blank is taken from a blank with eight. No cell was tested for whether bonds still join the silica to the hafnia.", "check_against_measurements": "At this dose the method failed its check. With La, Al and Y, mean shifts from the blank were 0.165 V off, where predicting no shift gives 0.166, though the three came out in the measured order. From the stack with no layer, which wasn't the check's zero, they were 0.05 V off. The measured values were interpolated or scaled from other doses, and the other elements and quantities are unchecked at this one. No measured shift was compared for Sn.", "limits": "There is no silicon channel, gate metal or fixed charge, and the layer was put at the interface by hand. The potentials have no explicit long-range electrostatics. PET-MAD's energies favour large dipoles more than r²SCAN's do, so it probably exaggerates differences between layers. The slab's free faces can set its gap. The melt's height is fixed by an assumed volume for each oxide, which the added thickness mostly repeats.", "note": "This is one small glass. Its step scatters from glass to glass by 0.6 to 1.2 V, depending on the layer, so only the mean of many is a prediction. A state's shares are as the DFT code divides it among the atoms, and another division would give other shares.", "zero_of_the_shifts": "The blank only adds HfO₂ to HfO₂, which should shift nothing, yet its vacuum step lies 0.21 ± 0.05 V from that of the stack with no layer, for an unknown cause. So the zero of these shifts is unsure by about that much, and those from the blank were mostly more negative than the measured ones. This layer's mean shift is negative from the blank and positive from the stack with no layer, so the calculation doesn't show which way it moves a threshold.", "threshold_shift_of_all_cells_V": {"mean": -0.082, "standard_error": 0.066, "cells": 118, "mean_from_the_stack_with_no_layer": 0.111}, "r2SCAN": {"vacuum_step_hafnia_less_silica_eV": -0.795, "slab_gap_eV": 3.371, "highest_filled_state_shares": {"O": 0.95, "Si": 0.0, "Hf": 0.05, "Sn": 0.0}, "lowest_empty_state_shares": {"O": 0.58, "Si": 0.03, "Hf": 0.13, "Sn": 0.26}, "threshold_shift_V": -0.394, "largest_force_left_eV_per_angstrom": 0.118, "dopants": {"Sn": {"effective_coordination_number": 5.31, "oxygen_bond_angstrom": 2.043, "share_of_its_oxygens_on_Si": 0.35, "share_of_its_oxygens_on_Hf": 0.65}}, "Si_O_Si_bridges": 42, "oxygens_on_one_Si": 12, "O_O_bonds": 0}, "structure_from_the_learned_potentials": {"cell_angstrom": [10.5, 10.5, 28.0], "elements": "O O Si O O O O O O O Si O O O Si Si O O Si Si O O Si Si O O Si O Si Si O Si Si Si Si Si O Si Si O Si O Si O O O O O Si O O O O O O Si O O O O O O O Si O O Si O O O O O O Hf Hf Hf O O O Hf O O O O O Hf O O O Hf Hf Hf O O O Hf O O O O O Hf O O O O O O O Hf O O O O Hf O Hf O O Hf Hf O O O Hf O O O O O Hf O Hf Hf Hf Hf O Hf O O O Hf O Hf O Sn Sn Sn O Sn O O O O O O", "tags": "101000101101001011110110100000111000111111111010111100001000001000010111221122212111221111121222212112122121221211111212211122222221111211122221111111111111", "positions_angstrom": [[8.792, 9.086, 10.041], [10.096, 2.97, 6.14], [3.449, 0.369, 12.122], [10.276, 7.886, 8.263], [8.275, 9.634, 7.62], [0.673, 5.413, 7.382], [7.575, 3.135, 10.11], [6.567, 9.819, 5.475], [1.227, 6.126, 9.77], [3.986, 1.43, 10.998], [7.968, 6.648, 6.489], [5.567, 7.633, 16.963], [10.433, 0.871, 7.684], [6.603, 4.826, 8.481], [6.771, 6.7, 12.002], [10.237, 1.318, 6.13], [6.039, 5.691, 13.115], [1.909, 0.791, 12.131], [9.824, 10.283, 10.523], [2.144, 5.369, 10.884], [8.426, 7.992, 5.633], [2.27, 1.824, 15.104], [6.585, 2.961, 15.089], [3.906, 7.888, 8.039], [3.274, 6.504, 11.29], [9.047, 0.356, 5.505], [1.273, 0.52, 8.515], [5.052, 3.951, 6.659], [8.095, 9.594, 6.007], [8.754, 8.41, 8.572], [6.337, 3.06, 13.472], [4.084, 7.901, 11.043], [3.258, 2.446, 9.908], [2.573, 0.771, 5.976], [4.541, 2.48, 7.11], [5.128, 10.182, 6.14], [2.998, 7.232, 15.039], [10.488, 4.03, 12.56], [8.47, 7.892, 14.172], [7.367, 5.763, 10.817], [6.691, 4.471, 10.082], [5.639, 7.666, 11.395], [5.39, 4.183, 12.775], [2.82, 3.957, 10.38], [1.252, 4.999, 12.206], [2.347, 10.496, 7.411], [9.867, 10.149, 12.133], [4.578, 6.407, 7.89], [9.154, 2.88, 9.917], [9.889, 3.628, 11.137], [5.439, 4.115, 11.131], [9.348, 1.284, 10.087], [7.896, 7.128, 8.058], [5.435, 1.147, 6.822], [3.135, 2.264, 6.314], [9.962, 4.317, 7.102], [5.372, 8.107, 14.229], [4.354, 2.448, 8.717], [2.32, 7.533, 7.8], [6.473, 6.124, 6.132], [8.878, 5.3, 6.379], [1.109, 0.936, 5.295], [4.045, 8.446, 9.53], [0.96, 6.769, 8.275], [9.624, 3.639, 8.549], [4.681, 8.892, 7.025], [5.628, 5.337, 7.282], [1.902, 1.81, 9.273], [3.78, 10.468, 5.216], [3.485, 9.167, 11.895], [0.277, 2.629, 13.397], [0.747, 10.043, 9.714], [5.759, 5.728, 20.773], [7.014, 2.226, 22.355], [9.12, 2.416, 18.231], [5.269, 2.059, 18.229], [8.482, 5.73, 20.96], [5.76, 2.227, 20.773], [5.722, 0.477, 22.73], [8.846, 5.298, 15.39], [5.72, 7.483, 22.729], [1.653, 0.164, 18.563], [4.204, 0.353, 13.556], [6.061, 10.446, 17.21], [0.467, 3.979, 22.721], [9.598, 7.478, 21.248], [10.423, 0.803, 15.339], [9.975, 7.472, 19.121], [9.289, 3.516, 16.343], [1.855, 0.289, 16.501], [7.679, 10.455, 16.066], [7.016, 9.225, 22.355], [8.916, 9.752, 17.329], [3.234, 2.229, 20.969], [5.762, 9.223, 20.771], [9.596, 3.978, 21.247], [0.468, 0.478, 22.722], [9.972, 7.351, 14.539], [8.484, 9.227, 20.961], [0.889, 8.917, 16.877], [4.502, 3.801, 19.065], [4.346, 7.481, 21.259], [6.923, 4.519, 15.544], [8.163, 7.476, 22.778], [2.908, 3.978, 22.781], [4.149, 7.422, 19.106], [5.72, 3.981, 22.73], [3.562, 9.669, 16.492], [8.161, 3.978, 22.773], [1.759, 9.227, 22.355], [9.622, 4.09, 19.11], [0.466, 7.478, 22.722], [4.012, 4.142, 13.619], [8.129, 9.406, 14.478], [1.159, 7.259, 15.82], [0.622, 2.14, 17.452], [2.018, 2.226, 18.966], [0.51, 5.722, 20.765], [7.209, 2.315, 18.053], [1.76, 5.726, 22.353], [7.015, 5.728, 22.354], [1.95, 6.547, 17.668], [4.418, 0.476, 19.14], [1.647, 4.422, 15.543], [9.597, 0.479, 21.249], [3.232, 9.231, 20.969], [2.907, 0.479, 22.784], [3.232, 5.73, 20.967], [0.506, 2.226, 20.767], [8.163, 0.477, 22.776], [4.348, 0.479, 21.26], [9.596, 0.694, 19.206], [5.504, 6.524, 15.395], [10.414, 9.402, 18.599], [4.771, 9.134, 18.039], [4.348, 3.981, 21.258], [3.246, 2.082, 17.414], [3.607, 5.587, 18.394], [1.933, 4.288, 18.868], [0.509, 9.224, 20.767], [8.48, 2.227, 20.961], [1.761, 2.228, 22.353], [2.906, 7.478, 22.782], [0.352, 5.695, 18.626], [4.24, 5.142, 16.521], [0.446, 2.825, 15.454], [3.448, 3.481, 15.469], [0.568, 0.432, 13.468], [5.237, 2.587, 15.977], [3.7, 9.076, 14.428], [1.723, 9.59, 14.544], [7.588, 6.911, 15.199], [9.489, 4.748, 13.624], [8.001, 7.472, 12.677], [10.13, 6.028, 16.748], [7.637, 1.778, 15.307]]}, "structure_after_r2SCAN": {"cell_angstrom": [10.5, 10.5, 28.0], "elements": "O O Si O O O O O O O Si O O O Si Si O O Si Si O O Si Si O O Si O Si Si O Si Si Si Si Si O Si Si O Si O Si O O O O O Si O O O O O O Si O O O O O O O Si O O Si O O O O O O Hf Hf Hf O O O Hf O O O O O Hf O O O Hf Hf Hf O O O Hf O O O O O Hf O O O O O O O Hf O O O O Hf O Hf O O Hf Hf O O O Hf O O O O O Hf O Hf Hf Hf Hf O Hf O O O Hf O Hf O Sn Sn Sn O Sn O O O O O O", "tags": "101000101101001011110110100000111000111111111010111100001000001000010111221122212111221111121222212112122121221211111212211122222221111211122221111111111111", "positions_angstrom": [[8.796, 9.114, 10.031], [10.096, 2.97, 6.14], [3.508, 0.48, 12.076], [10.276, 7.886, 8.263], [8.275, 9.634, 7.62], [0.673, 5.413, 7.382], [7.626, 3.214, 10.177], [6.567, 9.819, 5.475], [1.253, 6.168, 9.77], [4.017, 1.539, 10.966], [7.968, 6.648, 6.489], [5.754, 7.927, 16.856], [10.433, 0.871, 7.684], [6.603, 4.826, 8.481], [6.88, 6.863, 11.905], [10.237, 1.318, 6.13], [6.145, 5.907, 13.054], [1.955, 0.859, 12.089], [9.84, 10.301, 10.512], [2.229, 5.447, 10.848], [8.426, 7.992, 5.633], [2.431, 2.075, 15.0], [6.78, 3.243, 15.021], [3.906, 7.888, 8.039], [3.356, 6.59, 11.242], [9.047, 0.356, 5.505], [1.273, 0.52, 8.515], [5.052, 3.951, 6.659], [8.095, 9.594, 6.007], [8.754, 8.41, 8.572], [6.488, 3.304, 13.411], [4.149, 7.998, 11.009], [3.245, 2.498, 9.878], [2.573, 0.771, 5.976], [4.541, 2.48, 7.11], [5.128, 10.182, 6.14], [3.2, 7.475, 14.938], [10.58, 4.143, 12.475], [8.643, 8.143, 13.993], [7.469, 5.875, 10.753], [6.762, 4.562, 10.08], [5.725, 7.79, 11.278], [5.495, 4.392, 12.736], [2.862, 4.03, 10.309], [1.375, 5.073, 12.177], [2.347, 10.496, 7.411], [9.951, 10.168, 12.118], [4.578, 6.407, 7.89], [9.186, 2.911, 9.931], [10.004, 3.701, 11.063], [5.491, 4.296, 11.101], [9.372, 1.316, 10.112], [7.896, 7.128, 8.058], [5.435, 1.147, 6.822], [3.135, 2.264, 6.314], [9.962, 4.317, 7.102], [5.571, 8.384, 14.126], [4.354, 2.448, 8.717], [2.32, 7.533, 7.8], [6.473, 6.124, 6.132], [8.878, 5.3, 6.379], [1.109, 0.936, 5.295], [4.037, 8.522, 9.496], [0.96, 6.769, 8.275], [9.624, 3.639, 8.549], [4.681, 8.892, 7.025], [5.628, 5.337, 7.282], [1.893, 1.828, 9.266], [3.78, 10.468, 5.216], [3.585, 9.272, 11.878], [0.353, 2.751, 13.318], [0.755, 10.038, 9.701], [5.929, 6.115, 20.614], [7.184, 2.613, 22.195], [9.283, 2.78, 18.1], [5.453, 2.46, 18.116], [8.652, 6.117, 20.8], [5.93, 2.614, 20.613], [5.892, 0.864, 22.57], [9.041, 5.578, 15.254], [5.89, 7.87, 22.57], [1.828, 0.521, 18.423], [4.303, 0.546, 13.477], [6.284, 10.748, 17.063], [0.637, 4.366, 22.562], [9.768, 7.866, 21.088], [10.576, 1.019, 15.296], [10.148, 7.824, 18.979], [9.474, 3.821, 16.21], [2.054, 0.561, 16.403], [7.886, 10.713, 15.904], [7.186, 9.612, 22.195], [9.059, 10.022, 17.213], [3.404, 2.616, 20.809], [5.932, 9.611, 20.612], [9.767, 4.366, 21.087], [0.638, 0.865, 22.562], [10.153, 7.605, 14.33], [8.654, 9.615, 20.801], [1.066, 9.212, 16.793], [4.682, 4.191, 18.926], [4.516, 7.868, 21.1], [7.121, 4.802, 15.448], [8.334, 7.864, 22.618], [3.079, 4.366, 22.622], [4.303, 7.806, 18.969], [5.891, 4.368, 22.57], [3.774, 9.982, 16.379], [8.331, 4.366, 22.614], [1.929, 9.614, 22.195], [9.792, 4.465, 18.955], [0.637, 7.865, 22.562], [4.116, 4.34, 13.55], [8.354, 9.671, 14.304], [1.327, 7.603, 15.659], [0.791, 2.5, 17.337], [2.175, 2.614, 18.832], [0.68, 6.11, 20.606], [7.376, 2.73, 17.917], [1.93, 6.113, 22.194], [7.186, 6.116, 22.195], [2.129, 6.874, 17.499], [4.593, 0.85, 18.976], [1.791, 4.68, 15.416], [9.767, 0.866, 21.089], [3.402, 9.618, 20.809], [3.078, 0.866, 22.624], [3.402, 6.117, 20.808], [0.677, 2.614, 20.607], [8.333, 0.864, 22.617], [4.518, 0.866, 21.101], [9.762, 1.058, 19.046], [5.697, 6.809, 15.298], [10.574, 9.745, 18.471], [5.007, 9.489, 17.938], [4.518, 4.368, 21.098], [3.419, 2.495, 17.283], [3.783, 5.965, 18.246], [2.118, 4.658, 18.747], [0.679, 9.611, 20.607], [8.65, 2.615, 20.801], [1.931, 2.615, 22.194], [3.076, 7.866, 22.623], [0.524, 6.057, 18.464], [4.414, 5.438, 16.398], [0.612, 3.069, 15.334], [3.592, 3.75, 15.416], [0.612, 0.546, 13.429], [5.428, 2.889, 15.894], [3.878, 9.299, 14.364], [1.847, 9.735, 14.476], [7.781, 7.194, 15.061], [9.599, 4.927, 13.494], [8.109, 7.675, 12.532], [10.301, 6.38, 16.592], [7.846, 2.066, 15.22]]}, "run_times": ["melt and quench of 2 cells with the learned potential PET-MAD, 64 runs (156 atoms): 2,024 to 5,084 s each on 4 vCPUs (AMD EPYC, Intel Xeon).", "r²SCAN relaxation, 128 runs (156 atoms): 91 to 918 s each on 16 vCPUs (AMD EPYC, Intel Xeon).", "HSE06 single point, 4 runs (156 atoms): 401 to 711 s each on 16 vCPUs (AMD EPYC, Intel Xeon)."]}